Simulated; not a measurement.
{"formula": "ScZr5Ni6", "space_group": "Immm", "property": "Bader charges", "method": {"name": "r²SCAN, with Bader's analysis of the density", "program": "our DFT code", "known_error": "In our tests on over 100 crystals, our DFT code's and VASP's mean charges of an element differed by 0.01 e in the median, and by about 0.3 e at most, in perchlorates, where our DFT code's match a calculation with all the electrons."}, "notes": ["Sites are numbered by element in the order of the structure's list, and are given only where an element's atoms differ by 0.05 e or more.", "A Bader charge is not an oxidation state: in a salt it's usually smaller, and in an alloy it also counts how the atoms share the space.", "Our own script averages the atoms' charges, and gives any maximum of the density on a bond between two like atoms of a non-metal or metalloid to those atoms.", "Electrons between the atoms, as in an electride, count as an atom's unless the density has a maximum there.", "The remaining notes are on the crystal's structure and ground state.", "r²SCAN can give a metal moments that are too large, or that the real one lacks, and can choose the wrong order."], "structure": {"cell": {"a": 4.458, "b": 6.571, "c": 13.249}, "sites": [["Sc", "2a", 0, 0, 0], ["Zr", "2d", 0.5, 0, 0.5], ["Zr", "4i", 0, 0, 0.347], ["Zr", "4j", 0.5, 0, 0.1722], ["Ni", "4h", 0, 0.2863, 0.5], ["Ni", "8l", 0, 0.2274, 0.1764]], "relaxed_in": "r²SCAN", "starting_structure": "a calculated one from the Alexandria database"}, "values": {"mean_charges_e": {"Sc": 1.5, "Zr": 1.32, "Ni": -1.35}, "charges_of_unlike_sites_e": {"Zr1": 1.09, "Zr2": 1.33, "Zr3": 1.42, "Ni1": -1.42, "Ni2": -1.32}, "mean_basin_volumes_Å3": {"Sc": 10.5, "Zr": 14.7, "Ni": 18.3}}, "ground_state": {"method": "r²SCAN", "program": "our DFT code", "energy_above_hull_meV_per_atom": 112, "magnetic_order": "antiferromagnetic"}, "run_times": {"this_property": ["Our DFT code, r²SCAN single point with Bader charges (24 atoms, 288 k-points, spin-polarised): 10 min on 16 vCPUs (Intel Xeon)."]}}